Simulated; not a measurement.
{"formula": "AuCrTe2", "space_group": "R-3m", "property": "band gap", "method": {"name": "HSE06, without phonons or spin–orbit coupling", "program": "dft", "known_error": "In our tests on 44 magnetic insulators of 3d metals, HSE06 missed the measured gap, mostly an edge of absorption, by 0.7 eV on average, and was usually too wide."}, "notes": ["Whether the gap is direct is judged in the zone of the magnetic cell, which is twice as large as the crystal's primitive cell and folds its bands.", "HSE06 can open a false gap in a magnetic chalcogenide, pnictide or intermetallic compound of V, Cr, Fe, Co or Ni that is really a metal, or make a real gap far too wide: in one of our tests three times the measured one.", "HSE06 with spin–orbit coupling isn't set up here for magnets.", "Spin–orbit coupling, which is left out, may change this gap.", "The remaining notes are on the crystal's structure and ground state.", "r²SCAN+rVV10 can choose the wrong magnetic order, or give one to a crystal that really has none."], "caution": "The crystal's structure or ground state is in some doubt; see the notes after the results.", "structure": {"cell": {"a": 4.002, "c": 24.02}, "sites": [["Au", "3a", 0, 0, 0], ["Cr", "3b", 0, 0, 0.5], ["Te", "6c", 0, 0, 0.1069]], "relaxed_in": "r²SCAN+rVV10", "starting_structure": "a calculated one from the Alexandria database"}, "values": {"band_gap_eV": 0.41, "gap_type": "indirect", "least_direct_gap_eV": 1.34, "band_gap_with_spin_orbit_eV": null}, "ground_state": {"method": "r²SCAN+rVV10", "program": "dft", "energy_above_hull_meV_per_atom": 83, "band_gap_eV": 0.05, "band_gap_with_spin_orbit_eV": 0.0, "magnetic_order": "antiferromagnetic", "kind_of_order_is_decided_in_this_method": false}, "notes_on_the_results": {"notes": ["The remaining notes are on the crystal's structure and ground state.", "The magnetic order is undecided, since the lowest states are too close to rank with confidence.", "Calculated moments can open a gap as narrow as this crystal's in one that is really a metal, as r²SCAN's do in TaSe₂, though a real gap may also be wider."]}, "run_times": {"this_property": ["HSE06 single point with band energies (8 atoms, 49 k-points, bands at 6 k-points, spin-polarised): 61 s on 16 vCPUs (AMD EPYC).", "PBEsol+U single point, 6 runs (8 atoms, 16 k-points, spin-polarised): 7 to 13 s each on 4 vCPUs (AMD EPYC), summing to 55 s.", "PBEsol+U search for the lowest filling of the orbitals (8 atoms, 16 k-points, spin-polarised, light settings): 61 s on 4 vCPUs (AMD EPYC).", "HSE06 single point with band energies (8 atoms, 49 k-points, bands at 6 k-points, spin-polarised): 3.6 min on 16 vCPUs (AMD EPYC).", "Together these used 82 vCPU-minutes."]}}